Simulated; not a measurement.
{"formula": "C8H8F4I2N2", "space_group": "P2_1/c", "property": "orbital make-up of the electronic states", "method": {"name": "r²SCAN+rVV10, with Löwdin's projections of the states", "program": "our DFT code", "known_error": "In our tests on 61 crystals, our DFT code and VASP agreed within 0.05 eV on a centre and 1 point on a share nine times in ten, but another choice of orbitals often changes a share by 10 to 60% of itself, and typically moves a centre by 0.1 eV, or by 0.3 for an early metal's d and 0.7 for a metal's p."}, "notes": ["Our DFT code projects the states on free atoms' orbitals, made orthogonal by Löwdin's method, and our own script averages over energy, so counts and shares are approximate.", "A shell's centre is the mean energy of the middle 80% of its filled states, over all its element's atoms, and its marks are the means around their 10% and 90% points. Its count includes its share of the bonds, so a formally empty shell has one too.", "What a shell has below the lowest energy that is counted, as in the 2s bands of N, O and F, is left out, so its count can be short.", "Energies are from the valence-band top, and states are counted down to −12 eV. A shell may have gaps between its marks, so its centre is a mean and needn't be a level. Weight in a distant band can pull a mark far out, and the centre too.", "The shares of the highest filled and the lowest empty state are means over any states that are degenerate with them. Those within 0.3 eV can differ, since a flatter band nearby can outweigh that state.", "The rest of the states lies in shells that aren't named, such as most elements' outer s, or in no orbital, as between the atoms.", "These states are calculated without spin–orbit coupling, which would split I 5p.", "The remaining notes are on the crystal's structure and ground state.", "In a crystal of molecules, the gap in r²SCAN+rVV10 was typically 35 to 45% narrower than by G₀W₀ in our tests.", "With spin–orbit coupling a gap in r²SCAN+rVV10 is usually too narrow, so it needn't be nearer the real one than the gap without."], "structure": {"cell": {"a": 7.614, "b": 6.253, "c": 14.491, "beta": 118.24}, "sites": [["C", "4e", 0.0032, 0.1145, 0.1245], ["C", "4e", 0.0588, 0.0295, 0.9715], ["C", "4e", 0.1054, 0.572, 0.318], ["C", "4e", 0.4627, 0.0833, 0.4556], ["H", "4e", -0.0196, 0.2169, 0.6015], ["H", "4e", 0.0321, 0.1967, 0.9467], ["H", "4e", 0.1624, 0.096, 0.179], ["H", "4e", 0.2186, 0.0124, 0.0241], ["N", "4e", 0.1923, 0.538, 0.2725], ["I", "4e", 0.3911, 0.5508, 0.1408], ["F", "4e", 0.2644, 0.0589, 0.3953], ["F", "4e", 0.4959, 0.2198, 0.9976]], "relaxed_in": "r²SCAN+rVV10", "starting_structure": "a measured one from the Crystallography Open Database"}, "values": {"filled_shells": {"C 2p": {"electrons_per_atom": 2.6, "centre_eV": -4.75, "lower_mark_eV": -9.3, "upper_mark_eV": -1.8}, "H 1s": {"electrons_per_atom": 0.7, "centre_eV": -4.57, "lower_mark_eV": -9.6, "upper_mark_eV": -1.9}, "N 2p": {"electrons_per_atom": 3.6, "centre_eV": -2.51, "lower_mark_eV": -4.1, "upper_mark_eV": -1.7}, "I 5p": {"electrons_per_atom": 4.9, "centre_eV": -0.81, "lower_mark_eV": -3.7, "upper_mark_eV": -0.1}, "F 2p": {"electrons_per_atom": 5.2, "centre_eV": -5.88, "lower_mark_eV": -9.3, "upper_mark_eV": -3.5}}, "shares_within_0.3_eV_of_the_valence_band_top_percent": {"I 5p": 95, "C 2p": 2, "F 2p": 2, "the rest": 1}, "shares_within_0.3_eV_of_the_conduction_band_bottom_percent": {"I 5p": 55, "C 2p": 20, "F 2p": 2, "N 2p": 1, "H 1s": 1, "the rest": 21}, "shares_of_the_highest_filled_state_percent": {"I 5p": 96, "F 2p": 2, "C 2p": 1, "the rest": 1}, "shares_of_the_lowest_empty_state_percent": {"I 5p": 56, "C 2p": 18, "F 2p": 2, "N 2p": 1, "H 1s": 1, "the rest": 21}}, "ground_state": {"method": "r²SCAN+rVV10", "program": "our DFT code", "energy_above_hull_meV_per_atom": 365, "magnetic_order": "none"}, "run_times": {"this_property": ["Our DFT code, r²SCAN+rVV10 single point with density of states (48 atoms, 48 k-points, 360-point k-mesh for the density of states): 3.6 min on 16 vCPUs (Intel Xeon)."]}}